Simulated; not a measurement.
{"fragment": "Nb(CH3)3Cl2", "formula": "NbC3H9Cl2", "covered_by": "CH3*, 10 in the cell, or 6.5 a nm²", "face": "NbSi₂(10-12)", "about": "Part of a network of reactions for the thermal atomic layer deposition of NbSi2 on itself. The slab was cut from the crystal at rev-vdW-DF2's lattice (a = 4.810, c = 6.607 Å), and is 7.6 Å thick, with its lowest 52% of atoms held and Si outermost. In rev-vdW-DF2 it had the lowest surface energy, by only 1 to 3%, of 24 endings of 6 low-index faces that aren't polar, each in its smallest cell, at chemical potentials midway between those of the film's equilibria with its two neighbouring solids. In rev-vdW-DF2's tests of this slab with Cl, CO and an adatom, a finer k-mesh than the energies' moved an energy of adsorption by up to 0.006 eV (0.5%), a wider cell (where the site was the same) by 0.01 eV (1.0%), and more held layers by 0.03 eV (2.5%), where the percentages are of those energies' mean size.", "method": "Plane-wave PAW DFT in our DFT code. rev-vdW-DF2 made the structures and vibrations, from starts that learned potentials proposed, and r²SCAN+rVV10, optB88-vdW and RPBE are single points on those structures. optB88-vdW is close kin to rev-vdW-DF2, so their agreement shows little. RPBE has no dispersion, so it binds large fragments too weakly, to the slab and to each other. A star marks what is adsorbed. Energies are electronic, with no zero-point energy unless they say so. PET-MAD ran with D3 dispersion. The slab is Nb27Si60, with its lowest 45 atoms held, in a cell of 1.53 nm² by 27.5 Å, with a dipole correction. Its k-mesh is 2×2 shifted for structures and 3×3 shifted for energies, which are extrapolated from a Gaussian smearing of 0.2 eV. Each energy had a search for lower electronic states. rev-vdW-DF2's also tested for a magnet, and the other methods have spin only where it found one. In a bond or a structure the slab's atoms are marked (s) and the layer's (l), and z is from the slab's highest atom under the layer alone. Atoms count as bonded within 1.22 times the sum of their covalent radii plus 0.1 Å, and hollows of different stacking aren't told apart. Wavenumbers are with the slab held still, so by the reduced mass the stretch of a bond to one of its atoms is too low, by up to about half where that atom is much the lighter. The layer is held still too, so the stretch of a heavy atom's bond to one of its light atoms can be several times too low. The layer's copies are spectators, and whatever the equation names is added to them. Every structure has that same count, which stay whole on the slab but are arranged anew, and its energy is taken against the layer alone, as its own search arranged it, which needn't be the lowest way. What is added can squeeze the spectators into the rest of a small cell, which can cost more than on a wide face at this coverage. Only a metal atom that is added, bare or in a complex, may bond to spectators, and not if one of its ligands is their like. Any other bond to one counts as another species, and so as another step. Whether such a layer would form, or last at a process's temperature, isn't tested here.", "the_layer_alone_in_rev-vdW-DF2": {"copies_by_their_bonds": {"C to 1 Nb and 1 Si; H to 1 Nb": 6, "C to 1 Si": 4}, "it_rebuilds_the_face": "It moves atoms of the slab by up to about 1.2 Å."}, "known_errors": ["Against 9 binding energies of H, O and small molecules on Ru, Rh and Ir, derived from measurements, the mean absolute error was 0.33 eV (29% of the mean size) in rev-vdW-DF2, 0.49 (43%) in r²SCAN+rVV10, 0.33 (29%) in optB88-vdW and 0.29 (25%) in RPBE. In rev-vdW-DF2, all of them were too strong. RPBE's error is mostly that of NH₃ and two alkanes, which it binds too weakly or not at all. In rev-vdW-DF2, 7 differences between them of over 0.2 eV (0.61 on average) were 25% off, and 100% had the right sign. So rev-vdW-DF2 missed our pass mark (0.2 eV and 25%, with differences under 50% off and 85% right in sign). Trends between faces are barely tested. No measured case had a halogen, a precursor or a large ligand, or was on Mo or a compound.", "In all 26 whole reactions that were checked against tabulated enthalpies (of metal halides, carbonyls and RuO₄), all four methods put the way from the gaseous precursor to the film too far uphill, by a mean 1.6 to 1.9 eV a molecule (47% to 57% of the mean size). Their spread doesn't show this error, and how it's shared among the steps is unknown.", "That check is of clean faces. Among spectators only two values were checked, water's binding among O on Ru and CO's barrier to burning among O on Rh (with 0.44 of a layer, against the measured 0.5), and the mean absolute error was 0.18 eV (20% of the mean size) in rev-vdW-DF2, 0.33 (37%) in r²SCAN+rVV10, 0.18 (21%) in optB88-vdW and 0.27 (30%) in RPBE. These are too few for a pass.", "A lower arrangement may exist. A fragment that is no step's reactant has seldom had such a start.", "Of 161 random states and tops on covered faces, a search twice as long from another seed found one lower by over 0.1 eV for 29 (18%), by 1.12 eV at most, and only a higher one for 25. It found one for 1 of the 2 that had none.", "In 14 random cases with no spin in the narrower cells, VASP's r²SCAN+rVV10 gave the saddles' heights over their two ends within 0.008 eV of this program's on average (1.0% of their mean size), and 0.04 eV at worst."], "search": "The learned potential PET-MAD relaxed 112 starts, and then 96 changes to the lowest. The starts brought the free molecule down onto the layer or into a hole in it, or took its poses from the clean face, so a lower form may lie behind a barrier. Some were set aside, as one of the slab's atoms left its site (1 start). Another learned potential relaxed the lowest again. DFT relaxed 5 of the proposed structures.", "reaction": "Nb(CH3)3Cl2(g) → Nb(CH3)3Cl2*", "its_energy_eV": {"covered": {"rev-vdW-DF2": -0.54, "r²SCAN+rVV10": -0.58, "optB88-vdW": -0.73, "RPBE": 0.27, "range": "1.00 eV, 189% of their mean size (0.19 eV without RPBE)", "signs": "differ, but only by RPBE's"}, "clean": {"rev-vdW-DF2": -1.72, "r²SCAN+rVV10": -1.68, "optB88-vdW": -1.56, "RPBE": 0.41}}, "rise_from_the_clean_face_eV": {"rev-vdW-DF2": 1.18, "r²SCAN+rVV10": 1.1, "optB88-vdW": 0.84, "RPBE": -0.15, "range": "1.33 eV, 163% of their mean size (0.34 eV without RPBE)", "signs": "differ, but only by RPBE's"}, "in_rev-vdW-DF2": {"bonded": "it lies clear of the slab", "bonded_on_the_clean_face": "Nb to 3 Nb and 3 Si; C to 1 Si; C to 1 Nb; H to 1 Nb; Cl to 1 Nb (×2)", "bonds_to_the_slab_Å": "none, and the nearest contact is 3.25 Å", "own_bonds_Å": {"Nb1–C2": 2.16, "Nb1–C6": 2.16, "Nb1–C10": 2.14, "Nb1–Cl14": 2.36, "Nb1–Cl15": 2.35}, "bader_charge_e": -0.18, "bader_charges_e": {"Nb1": 2.07, "C2": -0.4, "C6": -0.4, "C10": -0.42, "Cl14": -0.57, "Cl15": -0.57}, "work_function_eV": {"the_layer_alone": 3.54, "with_it": 3.93}, "wavenumbers_cm-1": "17 24 34 37 40 55 66 87 101 161 168 176 180 186 219 236 304 351 476 492 499 511 583 628 636 641 662 1128 1129 1142 1365 1371 1372 1374 1378 1379 2912 2918 2921 2998 3001 3001 3028 3029 3031", "to_the_nearest_spectators_Å": ["C2–H(l) 2.84", "H9–C(l) 2.89", "Cl14–H(l) 2.96"], "structure_Å": "Nb1 0.00 0.00 4.63; C2 -1.58 0.88 3.44; H3 -2.55 0.55 3.86; H4 -1.51 0.52 2.40; H5 -1.53 1.98 3.45; C6 1.70 -0.94 3.69; H7 1.72 -2.02 3.89; H8 2.64 -0.48 4.03; H9 1.61 -0.79 2.60; C10 -0.19 -0.05 6.76; H11 -1.26 -0.12 7.03; H12 0.32 -0.95 7.14; H13 0.24 0.85 7.23; Cl14 -1.15 -2.04 4.42; Cl15 1.17 2.03 4.58; H(l) -3.94 1.38 1.94; C(l) 3.78 0.43 1.12; H(l) -1.98 -1.77 1.60"}, "notes": ["Nb(CH3)3Cl2* is bound differently on the clean face (Nb to 3 Nb and 3 Si; C to 1 Si; C to 1 Nb; H to 1 Nb; Cl to 1 Nb (×2)), so the two faces' values are of unlike states."], "notes_on_the_results": {"doubts": ["Nb(CH3)3Cl2*, with the layer, moves an atom of the slab by about 1.21 Å, so it doesn't simply lie on the face as that was cut."]}, "run_times": ["a search for a fragment's layers with the learned potential PET-MAD (167 atoms): 6,294 s on 16 vCPUs (AMD EPYC).", "anneals by molecular dynamics, and relaxations with a learned potential, and not DFT (127 atoms): 139 s on one shared H100.", "relaxations with a learned potential, and not DFT, 2 runs (127 to 142 atoms): 1 to 2 s each on one shared H100.", "rev-vdW-DF2 relaxation of a slab in our DFT code, 9 runs (127 to 142 atoms): 158 to 1,019 s each on 16 vCPUs (AMD EPYC, Intel Xeon).", "rev-vdW-DF2 single point on a slab in our DFT code, with a search for lower electronic states, 7 runs (127 to 142 atoms): 31 to 1,229 s each on 16 vCPUs (AMD EPYC, Intel Xeon).", "a search for a fragment's poses with the learned potential PET-MAD (102 atoms): 1,352 s on 16 vCPUs (AMD EPYC).", "a search for a fragment's poses among spectators with the learned potential PET-MAD (142 atoms): 1,912 s on 16 vCPUs (AMD EPYC).", "r²SCAN+rVV10 single point on a slab in our DFT code, with a search for lower electronic states, 4 runs (127 to 142 atoms): 171 to 644 s each on 16 vCPUs (AMD EPYC, Intel Xeon).", "optB88-vdW single point on a slab in our DFT code, with a search for lower electronic states, 4 runs (127 to 142 atoms): 68 to 115 s each on 16 vCPUs (AMD EPYC, Intel Xeon).", "RPBE single point on a slab in our DFT code, with a search for lower electronic states, 4 runs (127 to 142 atoms): 46 to 92 s each on 16 vCPUs (AMD EPYC, Intel Xeon).", "rev-vdW-DF2 force constants of an adsorbate by finite differences in our DFT code, 3 runs (142 atoms): 541 to 974 s each on 16 vCPUs (AMD EPYC, Intel Xeon).", "rev-vdW-DF2 relaxation with a molecule's height held in our DFT code, with the learned potential PET-MAD choosing the steps (142 atoms): 735 s on 16 vCPUs (Intel Xeon)."]}